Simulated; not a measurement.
{"property": "capture of carriers at a defect's level", "host": "wurtzite AlN", "formula": "AlN", "space_group": "P6_3mc", "defect": "Ag on a site of Al", "symbol": "Ag_Al", "level": "(+1/0)", "series": ["Capture at the levels of Ag_Al in wurtzite AlN", "Capture at the (+1/0) level of Ag_Al in wurtzite AlN, alone and with a neighbouring defect", "Capture at the (+1/0) level of defects on a site of Al in wurtzite AlN", "Capture at the (+1/0) level of Ag on a cation's site, in several hosts"], "method": "Every value is calculated by DFT, and not measured, in our plane-wave PAW DFT code. Each is under its method's name: the screened hybrid HSE06; DD-r²SCAN, which is r²SCAN with a share of 1/ε∞ = 0.236 of unscreened exact exchange; the middle-range hybrid HISS; or plain r²SCAN, whose gap is too narrow. The cell has 160 sites, on r²SCAN's lattice, with one mean-value k-point and smooth cutoffs centred on 480 eV (HSE06 and HISS) and 510 eV (DD-r²SCAN and r²SCAN). Each charge's start came from a search of many sites, shapes and spins in r²SCAN and HSE06. HSE06 relaxed those starts. To find two states that a downhill path joins, one charge's structure is then given the other charge and relaxed. Each method relaxed both states at those spins, and followed each along the line through the minima, with closed shells kept unpolarised. Lower electronic states were searched for at both minima's structures, and not at the other points. The points take a looser SCF tolerance than the default, which moved a test's energy by under 0.2 meV. Where the carrier leaves its orbital on the defect, the difference of the two curves is extended as a straight line. Levels have Kumagai and Oba's correction (Phys. Rev. B 89, 195205), and count from that method's own band edges. The ions beyond the cell are added, as a second vibration that a point charge displaces, to the relaxation energies, Huang–Rhys factors, light, barriers and cross-sections. Cross-sections follow Alkauskas, Yan and Van de Walle (Phys. Rev. B 90, 075202), on each method's anharmonic curves. All take HSE06's electron–phonon coupling with the bands within 26 meV of the edge, uncorrected for the cell's charge, and a point charge's Sommerfeld factor at HSE06's harmonic mean mass. That analysis is by our own code. There is no spin–orbit coupling, dispersion term, vibrational entropy or narrowing of the gap by vibrations.", "lab_check": {"result": "This kind missed most of the marks that were set before it was compared with measurements. Only its levels passed. The figures are HSE06's, mostly for Si, Ge and GaN, and no gate oxide or silicon nitride was checked.", "levels": "Passed in HSE06 and DD-r²SCAN, and missed in the other two. 55 of 57 were found, and missed by 0.13 eV on average (10% of the gap), and by up to 0.67. DD-r²SCAN's missed by 0.13, HISS's by 0.18 and r²SCAN's by 0.28. Differences within a host missed by 0.14 eV, which is 90% of their mean size, though those over 0.2 eV had the right sign in 93% of pairs. The only three in oxides (Ga₂O₃ and ZnO) were all about 0.4 eV too shallow (34 to 71% of their depth). HSE06's gaps of GaN and AlN are 8% too narrow, and the other hybrids' 5 to 16% too wide. Oxides' gaps may be further off.", "relaxation_energies": "Missed. 20 were too large by 0.17 eV on average (53% of the measured mean), as an offset and not a factor, and the other hybrids' were larger still. In GaN about 0.07 eV of that comes from how the measured ones are defined. Changes within a host were good to 28%, and those over 0.1 eV had the right sign in 96% of pairs. Ten phonon energies were 37% too low, largely as they leave out the ions beyond the cell.", "light": "Missed. All 16 energies were too low, by 0.45 eV on average (17%; DD-r²SCAN's missed by 12% and HISS's by 11%) and by up to 1.3 in ZnO, though changes over 0.2 eV within a host all had the right sign. Ten widths in GaN were within 11% on average, but their order was unreliable.", "cross_sections": "Missed badly. 30 of 44 got a value. The 16 that release under three times their relaxation energy were off by a median factor of 10, and by up to 10⁵. The other 14 were off by a median factor of about 6,000, and by up to 10¹⁰ or more, nearly all too low, as were all 7 at attractive centres.", "barriers": "Missed. The cross-sections' own had a value for only 11, which missed by 0.02 eV on average, or as much as their size. Of the 16 classical barriers on the curves, 8 were under 0.1 eV, and the rest were 0.12 to 2.3 eV. So a high barrier or a small cross-section here doesn't show that the real capture is slow."}, "known_error": "A random sample, of 69 levels of 25 defects, was repeated in HSE06 in a cell about twice as large, at one k-point. In gaps over 2 eV the levels moved by 0.3% of the gap on average, the relaxation energies by 1.5% of their mean and the barriers by 5% of theirs. In narrower gaps those were 1.3%, 7% and 27%, the last mostly in a few cases. Cross-sections typically moved under twofold, but at worst by over 10⁵ (in Ge). By the later, fuller set of those repeats, about one in nine distances between the minima, and one in seven Huang–Rhys factors, moved by 10% or more. Searching 26 crossings in all coordinates changed their barriers by about 20% of their mean, and lowered 5 by over 0.1 eV. In a small cell, VASP's HSE06 repeated 172 sums of the two relaxation energies to 0.3% of their mean in the wider gaps, and to 0.5% in the narrower. In one more it ended in another electronic state, and was 55% higher. A barrier that rests on an extended curve is rough. Searching 47 defects again, with three times the random moves, found a state that was over 0.1 eV lower at 5 of their 154 stable charges (3%), all in oxides.", "definitions": "Q is the mass-weighted distance along the straight line from the higher charge's minimum (x = 0) to the lower's (x = 1). A charge's relaxation energy is its energy at the other's structure above its own minimum. Its phonon energy is from the cell's curvature along Q about that minimum, and its Huang–Rhys factor counts the phonons in its relaxation. A barrier on the curves is the least classical energy at which the two states meet, with the carrier at its band's edge. Tunnelling or a crossing off the line can make a real activation energy far lower, and a repulsive centre's field adds to it. Marcus's is (released − λ)²/4λ, for the mean relaxation energy λ, where the two are within twofold. A capture is inverted if it releases more than the final charge's relaxation energy. Light's energies are vertical ones, between the level and that band's edge. They're given where they lie in the gap and both charges keep the carrier on the defect, and don't show that it glows. A width is at half height, for a Gaussian. It takes one vibration along the line for all those in the cell, and so is narrower than they would give wherever soft and stiff ones both take part. A cross-section is for direct capture by many phonons alone, into one final structure, and is the coefficient over √(3kT/m), with the density-of-states mass. It leaves out capture through excited or hydrogen-like states, other vibrations, Auger capture and light, so a real one can be far larger. The carrier is taken to be in its band, though many oxides trap holes by themselves. A host's atom between the sites, with an empty site beside it, has sometimes just swung aside by about 1 Å, with its bonds whole. A small v is a vacancy.", "band_gap_eV": {"HSE06": 5.59, "DD-r²SCAN": 6.65, "HISS": 6.62, "r²SCAN": 4.91}, "level_above_valence_band_eV": {"HSE06": 1.01, "DD-r²SCAN": 1.53, "HISS": 1.42, "r²SCAN": 0.59}, "distance_between_the_minima_u½Å": {"HSE06": 1.07, "DD-r²SCAN": 1.06, "HISS": 1.09, "r²SCAN": 1.12}, "longest_move_of_an_atom_Å": {"HSE06": 0.07, "DD-r²SCAN": 0.07, "HISS": 0.07, "r²SCAN": 0.07}, "part_of_each_relaxation_energy_from_ions_beyond_the_cell_eV": 0.2, "states": [{"charge": 1, "net_spin_μB": 3, "structure_in_HSE06": "One Ag lies on a 4-fold site of Al, with 4 N at 2.12 to 2.13 Å.", "relaxation_energy_eV": {"HSE06": 0.48, "DD-r²SCAN": 0.51, "HISS": 0.53, "r²SCAN": 0.44}, "phonon_energy_meV": {"HSE06": 45, "DD-r²SCAN": 47, "HISS": 48, "r²SCAN": 39}, "Huang_Rhys_factor": {"HSE06": 8.0, "DD-r²SCAN": 8.3, "HISS": 8.8, "r²SCAN": 7.8}}, {"charge": 0, "net_spin_μB": 2, "structure_in_HSE06": "One Ag lies on a 4-fold site of Al, with 4 N at 2.13 to 2.16 Å.", "relaxation_energy_eV": {"HSE06": 0.5, "DD-r²SCAN": 0.52, "HISS": 0.55, "r²SCAN": 0.45}, "phonon_energy_meV": {"HSE06": 47, "DD-r²SCAN": 50, "HISS": 51, "r²SCAN": 42}, "Huang_Rhys_factor": {"HSE06": 8.0, "DD-r²SCAN": 8.3, "HISS": 8.7, "r²SCAN": 7.9}}], "electron_capture": {"reaction": "Ag_Al(+1) + e⁻ → Ag_Al(0)", "centre": "attractive", "energy_released_eV": {"HSE06": 4.58, "DD-r²SCAN": 5.12, "HISS": 5.2, "r²SCAN": 4.31}, "barrier_rests_on_an_extended_curve_in": "HSE06, DD-r²SCAN, HISS and r²SCAN", "barrier_on_the_curves_eV": {"HSE06": "over 2.5", "DD-r²SCAN": "over 2.5", "HISS": "over 2.5", "r²SCAN": "over 2.5"}, "Marcus's_barrier_eV": {"HSE06": "over 2.5", "DD-r²SCAN": "over 2.5", "HISS": "over 2.5", "r²SCAN": "over 2.5"}, "emitted_light_eV": {"HSE06": 4.08, "DD-r²SCAN": 4.6, "HISS": 4.65, "r²SCAN": 3.86}, "its_width_at_0_K_eV": {"HSE06": 0.45, "DD-r²SCAN": 0.46, "HISS": 0.47, "r²SCAN": 0.42}, "absorbed_light_that_frees_the_carrier_eV": {"HSE06": 5.06, "DD-r²SCAN": 5.63, "HISS": 5.73, "r²SCAN": 4.75}, "doubts_on_the_cross_section": "In HSE06 the capture releases over three times its relaxation energy, where one vibration gives far too little, and other routes usually take over. An attractive centre often captures much faster through its hydrogen-like states.", "direct_multiphonon_cross_section_at_300_K_cm²": {"HSE06": "under 1e-24", "DD-r²SCAN": "under 1e-24", "HISS": "under 1e-24", "r²SCAN": "under 1e-24"}, "in_HSE06": {"coupling_eV_per_u½Å": 0.005, "coupling_taken_at": "Ag_Al(0)", "Sommerfeld_factor_at_300_K": 11.0}}, "hole_capture": {"reaction": "Ag_Al(0) + h⁺ → Ag_Al(+1)", "centre": "neutral", "energy_released_eV": {"HSE06": 1.01, "DD-r²SCAN": 1.53, "HISS": 1.42, "r²SCAN": 0.59}, "barrier_on_the_curves_eV": {"r²SCAN": 0.01}, "Marcus's_barrier_eV": {"HSE06": 0.14, "DD-r²SCAN": 0.5, "HISS": 0.36, "r²SCAN": 0.01}, "emitted_light_eV": {"HSE06": 0.54, "DD-r²SCAN": 1.02, "HISS": 0.89, "r²SCAN": 0.16}, "its_width_at_0_K_eV": {"DD-r²SCAN": 0.45, "HISS": 0.46}, "absorbed_light_that_frees_the_carrier_eV": {"HSE06": 1.51, "DD-r²SCAN": 2.05, "HISS": 1.97, "r²SCAN": 1.05}, "direct_multiphonon_cross_section_at_300_K_cm²": {"HSE06": 1.6e-17, "DD-r²SCAN": 9.2e-20, "HISS": 5.9e-19, "r²SCAN": 1.8e-16}, "its_range_among_the_hybrids_in_decades": 2.2, "in_HSE06": {"coupling_eV_per_u½Å": 0.0071, "coupling_taken_at": "Ag_Al(+1)", "Sommerfeld_factor_at_300_K": 1.0, "coefficient_at_300_K_cm³_per_s": 1.5e-10, "cross_section_cm²": {"150 K": 1.8e-17, "450 K": 1.8e-17}, "its_activation_energy_near_300_K_eV": 0.0}}, "agreement_between_methods": {"the_level_lies": {"in the gap's lower half": "HSE06, DD-r²SCAN, HISS and r²SCAN"}, "the_lower_barrier_on_the_curves_is": {"the hole's": "HSE06, DD-r²SCAN, HISS and r²SCAN"}, "the_electron's_capture_is": {"inverted": "HSE06, DD-r²SCAN, HISS and r²SCAN"}, "the_hole's_capture_is": {"inverted": "HSE06, DD-r²SCAN, HISS and r²SCAN"}, "range_of_λ_among_the_hybrids_as_percent_of_its_mean": 11}, "atoms_in_HSE06": {"orbital_that_takes_the_carrier": "By Löwdin's projections at x = 0.5 and one k-point, which can make like atoms differ, it has 41% on N3 (mostly p), 17% on Ag1 (mostly d), 14% on N1 (mostly p) and 6% on N2 (mostly p), and 3% on the half of the atoms that is furthest from the defect.", "bonds_and_near_distances_that_change_most_Å_from_+1_to_0": ["N3–Al5 1.886 → 1.822", "Al4–N3 1.886 → 1.831", "Al1–N3 1.905 → 1.851", "Al3–N1 1.887 → 1.841", "N4–Ag1 2.127 → 2.159", "Al2–N2 1.887 → 1.856"], "columns": "atom | place at x = 0, in Å from the defect's middle | move to x = 1, in Å | moments at x = 0 and 1, in μB | Bader charges likewise", "nearest_atoms": ["Ag1 | 0.00 0.00 0.00 | 0.02 0.05 -0.03 | 0.62 0.50 | 0.72 0.66", "N1 | 1.75 -1.01 -0.65 | -0.01 -0.04 0.02 | 0.45 0.30 | -1.90 -2.04", "N2 | -1.75 -1.01 -0.65 | 0.02 -0.02 0.01 | 0.45 0.37 | -1.90 -1.98", "N3 | 0.00 2.02 -0.65 | -0.01 0.07 0.00 | 0.45 0.07 | -1.90 -2.24", "N4 | 0.00 0.00 2.13 | 0.00 -0.01 0.00 | 0.40 0.36 | -1.95 -1.99", "Al1 | 0.00 1.82 -2.54 | -0.01 0.02 0.06 | 0.02 0.01 | 2.48 2.48", "Al2 | -1.57 -2.76 0.04 | 0.01 0.01 0.00 | 0.02 0.01 | 2.48 2.48", "Al3 | 1.57 -2.76 0.04 | 0.00 0.00 0.00 | 0.02 0.01 | 2.48 2.49", "Al4 | 1.60 2.74 0.04 | -0.04 0.01 -0.02 | 0.02 0.01 | 2.48 2.48", "Al5 | -1.60 2.74 0.04 | 0.03 0.01 -0.02 | 0.02 0.01 | 2.48 2.49"]}, "curves_in_HSE06": {"columns": "x | Q in u½Å | the cell's energy in eV above its own minimum, of Ag_Al(+1) | of Ag_Al(0). Brackets mark a point that the curve leaves out, as one charge's electrons are changing their state there or before it, and a dash one that wasn't obtained.", "points": ["-3.21 | -3.44 | 2.589 | –", "-2.32 | -2.49 | 1.391 | –", "-1.50 | -1.61 | 0.592 | –", "-0.71 | -0.76 | 0.136 | (0.691)", "0.00 | 0.00 | 0.000 | 0.295", "0.25 | 0.27 | 0.017 | 0.168", "0.50 | 0.54 | 0.069 | 0.076", "0.75 | 0.80 | 0.156 | 0.019", "1.00 | 1.07 | 0.279 | 0.000", "1.68 | 1.80 | 0.800 | 0.145", "2.38 | 2.55 | 1.617 | 0.609", "3.07 | 3.29 | (2.666) | 1.409", "3.79 | 4.06 | – | 2.611"]}, "host_crystal": {"primitive_cell_Å": ["3.1071 0.0000 0.0000", "-1.5536 2.6908 0.0000", "0.0000 0.0000 4.9789"], "supercell_matrix": [[-4, 0, 0], [1, -2, 2], [2, 5, 0]], "nearest_image_Å": 12.4, "means_over_directions_in_r²SCAN": {"optical_permittivity": 4.24, "static_permittivity": 8.23, "mean_longitudinal_optical_phonon_meV": 113}, "masses_of_one_band_and_valley_in_HSE06": {"electron": {"density_of_states": 0.3, "harmonic_mean": 0.3}, "hole": {"density_of_states": 1.6, "harmonic_mean": 0.64}}}, "run_times": ["HSE06 relaxation and search for lower electronic states in our DFT code, 2 runs (160 atoms): 167 to 395 s each on 32 vCPUs (AMD EPYC).", "HSE06 relaxation and search for lower electronic states in our DFT code (160 atoms): 39 s on one H100.", "HSE06 in our DFT code: both charges' relaxations, the points of both curves, and the searches for lower electronic states (160 atoms): 151 s on one H100.", "HSE06 relaxation of the perfect supercell, and band edges in the primitive cell, in our DFT code (160 atoms): 16 s on one H200.", "HSE06 electron–phonon couplings with the band edges in our DFT code (160 atoms): 111 s on one H100.", "DD-r²SCAN in our DFT code: both charges' relaxations, the points of both curves, and the searches for lower electronic states (160 atoms): 200 s on one H100.", "DD-r²SCAN relaxation of the perfect supercell, and band edges in the primitive cell, in our DFT code (160 atoms): 17 s on one H200.", "HISS in our DFT code: both charges' relaxations, the points of both curves, and the searches for lower electronic states (160 atoms): 197 s on one H100.", "HISS relaxation of the perfect supercell, and band edges in the primitive cell, in our DFT code (160 atoms): 34 s on one H200.", "r²SCAN in our DFT code: both charges' relaxations, the points of both curves, and the searches for lower electronic states (160 atoms): 568 s on 32 vCPUs (AMD EPYC 9755).", "r²SCAN relaxation of the perfect supercell, and band edges in the primitive cell, in our DFT code (160 atoms): 12 s on one H200."]}